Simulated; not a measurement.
{"formula": "Al2SnSe4", "space_group": "Cccm", "property": "dielectric response", "method": {"name": "r²SCAN perturbation theory for the field, and r²SCAN+rVV10 finite displacements for the vibrations, at 0 K", "program": "dft", "known_error": "In our tests against measurements, in r²SCAN, electronic permittivities of main-group and closed-shell compounds were typically 4% too high (65 crystals)."}, "notes": ["The indices and the reflectance, at normal incidence, hold well below the gap and above the vibrations, and the polarisability is by Clausius and Mossotti's relation. A single permittivity is a mean over directions, and the single index and the reflectance follow from the mean electronic permittivity. The principal indices are listed lowest first, and the birefringence is their spread.", "Tensors have x along a and y in the plane of a and b, and a Born tensor is that of the atom at its site's listed position, with a row for each direction of the field. An element's sites are numbered in the structure's order.", "The listed frequencies are harmonic, at Γ and transverse, with each degenerate set given once, and a negative one is imaginary. Stability away from Γ wasn't calculated.", "The values leave out spin–orbit coupling.", "The remaining notes are on the crystal's structure and ground state.", "The gap in r²SCAN+rVV10 is typically 20 to 30% too narrow, by our tests."], "values": {"static_permittivity": null, "electronic_permittivity": 8.3, "ionic_permittivity": null, "refractive_index": 2.88, "principal_refractive_indices": [2.735, 2.917, 2.983], "birefringence": 0.248, "reflectance_below_the_gap": 0.235, "electronic_polarisability_Å3_per_formula_unit": 30.1, "static_permittivity_tensor": null, "electronic_permittivity_tensor": [[7.48, 0, 0], [0, 8.9, 0], [0, 0, 8.51]], "born_charges_e": [{"site": "Al", "mean": 2.5, "tensor": [[3.34, -0.82, 0], [-0.01, 2.13, 0], [0, 0, 2.04]]}, {"site": "Sn", "mean": 4.9, "tensor": [[3.0, 0, 0], [0, 5.9, 0], [0, 0, 5.79]]}, {"site": "Se1", "mean": -2.47, "tensor": [[-2.47, -0.8, 0], [-1.19, -2.6, 0], [0, 0, -2.35]]}, {"site": "Se2", "mean": -2.48, "tensor": [[-2.37, 0.6, 0], [0.36, -2.48, 0], [0, 0, -2.58]]}], "infrared_active_frequencies_cm-1": [-45, -9, 8, 56, 68, 122, 123, 123, 176, 181, 321, 321, 358, 366, 369], "permittivity_that_each_adds": null, "other_optical_frequencies_cm-1": [-54, -34, 62, 77, 88, 89, 99, 99, 108, 117, 118, 121, 122, 174, 176, 215, 216, 298, 298, 299, 301, 385, 420, 428], "highest_polar_longitudinal_frequency_cm-1": 410}, "structure": {"cell": {"a": 6.206, "b": 10.687, "c": 10.718}, "sites": [["Al", "8l", 0.0015, 0.2608, 0], ["Sn", "4a", 0, 0, 0.25], ["Se", "8k", 0.25, 0.25, 0.1713], ["Se", "8l", 0.2336, 0.9203, 0]], "relaxed_in": "r²SCAN+rVV10", "starting_structure": "a calculated one from the Alexandria database"}, "ground_state": {"method": "r²SCAN+rVV10", "program": "dft", "energy_above_hull_meV_per_atom": 27, "magnetic_order": "none"}, "notes_on_the_results": {"notes": ["The static permittivity is too unsure to count as a result. A vibration at Γ is imaginary, at 54i cm⁻¹, so in r²SCAN+rVV10 the crystal would distort, unless zero-point motion or heat holds it. The ions' response holds only at a minimum. Moving the atoms along the vibration at 54i cm⁻¹ would lower the space group to C2/c. From the electrons and the real vibrations alone, the static permittivity would be 12.3 along a, 12.0 along b and 1749 along c, with a mean of 591. That leaves out a polar vibration that came out imaginary or at zero, so a real crystal's value may be far higher for a field along that vibration's dipole.", "The lowest optical vibration's kinetic energy is 95% Sn, and the highest one's 90% Al.", "The structure's symmetry forbids piezoelectricity."]}, "run_times": {"this_property": ["r²SCAN+rVV10 finite-difference Γ-point phonons with their ground state (14 atoms, 48 k-points): 2.2 min on 16 vCPUs (Intel Xeon).", "r²SCAN DFPT permittivity and Born charges with their ground state (14 atoms, 48 k-points, further k-points of its own for the field's response): 68 s on 16 vCPUs (Intel Xeon).", "Together these used 54 vCPU-minutes."]}}